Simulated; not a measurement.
{"fragment": "CH3C(C)(CH3)NH2", "formula": "C4H8N", "face": "W(110)", "about": "Part of a network of reactions for the thermal atomic layer deposition of W on itself. The slab was cut from the crystal at rev-vdW-DF2's lattice (a = 3.172 Å), and is 6.7 Å thick, with its lowest 50% of atoms held. In rev-vdW-DF2's tests of this slab with Cl, CO and an adatom, a finer k-mesh than the energies' moved an energy of adsorption by up to 0.04 eV (2.1%), a wider cell (where the site was the same) by 0.010 eV (0.5%), and more held layers by 0.02 eV (0.8%), where the percentages are of those energies' mean size.", "method": "Plane-wave PAW DFT. rev-vdW-DF2 made the structures and vibrations, from starts that learned potentials proposed, and r²SCAN+rVV10, optB88-vdW and RPBE are single points on those structures. optB88-vdW is close kin to rev-vdW-DF2, so their agreement shows little, and RPBE has no dispersion, so it binds large fragments too weakly. A star marks what is adsorbed. Each fragment is alone in its cell on a clean face, where a film that grows is crowded and rough. Energies are electronic, with no zero-point energy unless they say so. The slab is W64, with its lowest 32 atoms held, in a cell of 1.14 nm² by 25 Å, with a dipole correction. Its k-mesh is 3×3 for structures and 3×3 for energies, which are extrapolated from a Gaussian smearing of 0.2 eV. Each energy had a search for lower electronic states. rev-vdW-DF2's also tested for a magnet, and the other methods have spin only where it found one. Free molecules and solids were relaxed in rev-vdW-DF2 too, in cells and meshes of their own, and each method has one cutoff for them and the slab. Atoms count as bonded within 1.22 times the sum of their covalent radii plus 0.1 Å, and hollows of different stacking aren't told apart. Wavenumbers are with the slab held still, so by the reduced mass the stretch of a bond to one of its atoms is too low, by up to about half where that atom is much the lighter.", "search": "The learned potential PET-MAD relaxed 112 starts, which were made by docking it at random sites. It then tried 96 changes to the lowest. Another learned potential relaxed 144 more starts. DFT relaxed 2 of the proposed structures.", "known_errors": ["Against 9 binding energies of H, O and small molecules on Ru, Rh and Ir, derived from measurements, the mean absolute error was 0.33 eV (29% of the mean size) in rev-vdW-DF2, 0.49 (43%) in r²SCAN+rVV10, 0.33 (29%) in optB88-vdW and 0.29 (25%) in RPBE. In rev-vdW-DF2, all of them were too strong. RPBE's error is mostly that of NH₃ and two alkanes, which it binds too weakly or not at all. In rev-vdW-DF2, 7 differences between them of over 0.2 eV (0.61 on average) were 25% off, and 100% had the right sign. So rev-vdW-DF2 missed our pass mark (0.2 eV and 25%, with differences under 50% off and 85% right in sign). Trends between faces are barely tested. No measured case had a halogen, a precursor or a large ligand, or was on Mo or a compound.", "A random 75 early fragments were searched again, about three times as hard and from another seed. In rev-vdW-DF2 that found a state over 0.1 eV lower (3% of a mean formation energy) in 6 of them, by at most 0.8 eV. The larger ones among them had had about 50 to 65 starts on PET-MAD, where later ones have 112."], "first_starts_that_became_something_else_on_PET-MAD": {"cyclo[C(CH3)(NH2)CH2CH]*": 3, "CH3CC(CH3)NH2*": 2}, "formation_energy_eV": {"reaction": "4 CH4(g) + NH3(g) → CH3C(C)(CH3)NH2* + 5.5 H2(g)", "rev-vdW-DF2": 1.26, "r²SCAN+rVV10": 1.39, "optB88-vdW": 1.31, "RPBE": 3.02, "range": "1.76 eV, 101% of their mean size (0.13 eV without RPBE)", "signs": "agree"}, "in_rev-vdW-DF2": {"bonded": "C to 4 W; N to 1 W", "bonds_to_the_slab_Å": {"C1–W(s)": [2.1, 2.1, 2.46, 2.47], "N11–W(s)": [2.29]}, "own_bonds_Å": {"C1–C2": 1.54, "C2–C3": 1.53, "C2–C7": 1.53, "C2–N11": 1.52}, "bader_charge_e": -0.94, "bader_charges_e": {"C1": -1.02, "C2": 0.31, "C3": 0.01, "C7": 0.01, "N11": -1.02}, "work_function_eV": {"clean": 5.02, "with_it": 4.08}, "d_band_centre_of_the_bonded_atoms_when_clean_eV": 0.0, "largest_move_of_a_slab_atom_Å": 0.17, "wavenumbers_cm-1": "73 97 102 229 237 257 262 311 384 398 516 531 545 601 758 874 911 960 971 991 1032 1133 1177 1253 1343 1363 1419 1424 1438 1443 1552 2913 2917 2980 2982 3013 3017 3352 3430", "poses_and_their_eV_above_it_on_the_structures_mesh": [["C to 4 W; N to 1 W", 0.0], ["C to 4 W; N to 1 W", 0.13]], "structure_Å": "C1 0.00 0.00 1.25; C2 -0.45 0.31 2.70; C3 -0.86 -0.93 3.48; H4 0.00 -1.61 3.58; H5 -1.21 -0.67 4.49; H6 -1.65 -1.48 2.95; C7 0.59 1.12 3.48; H8 0.84 2.06 2.96; H9 1.52 0.53 3.57; H10 0.22 1.35 4.49; N11 -1.68 1.18 2.44; H12 -1.56 2.11 2.85; H13 -2.52 0.76 2.85; W(s) -1.81 1.28 0.16; W(s) -0.98 -1.36 0.00; W(s) 0.96 1.38 0.00; W(s) 1.77 -1.25 0.08"}, "run_times": ["a search for a fragment's poses with the learned potential PET-MAD (77 atoms): 526 s on 16 vCPUs (AMD EPYC).", "relaxations with a learned potential, and not DFT (77 atoms): 23 s on one shared H100.", "rev-vdW-DF2 relaxation of a slab, 3 runs (64 to 77 atoms): 78 to 244 s each on 16 vCPUs (AMD EPYC, Intel Xeon).", "rev-vdW-DF2 single point on a slab, with a search for lower electronic states, 3 runs (64 to 77 atoms): 122 to 406 s each on 16 vCPUs (AMD EPYC, Intel Xeon).", "r²SCAN+rVV10 single point on a slab, with a search for lower electronic states, 2 runs (64 to 77 atoms): 151 to 236 s each on 16 vCPUs (AMD EPYC).", "optB88-vdW single point on a slab, with a search for lower electronic states, 2 runs (64 to 77 atoms): 45 to 184 s each on 16 vCPUs (AMD EPYC, Intel Xeon).", "RPBE single point on a slab, with a search for lower electronic states, 2 runs (64 to 77 atoms): 29 to 168 s each on 16 vCPUs (AMD EPYC, Intel Xeon).", "rev-vdW-DF2 force constants of an adsorbate by finite differences in the DFT code, 3 runs (77 atoms): 764 to 1,748 s each on 16 vCPUs (AMD EPYC, Intel Xeon)."]}